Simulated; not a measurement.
{"formula": "Ba3ZnIr2O9", "space_group": "P6_3/mmc", "property": "a calculation that gave no result", "of": {"calculation": "the electrons' response", "settings": {"functional": "hse06"}}, "method": {"name": "the electrons' response in HSE06, for the crystal as relaxed in r²SCAN", "program": "dft"}, "notes": ["The remaining notes are on the crystal's structure and ground state.", "The magnetic orders were compared without spin–orbit coupling, which is strong on Ir, and can change which is lowest.", "r²SCAN can choose the wrong magnetic order, or give one to a crystal that really has none."], "caution": "The crystal's structure or ground state is in some doubt; see the notes after the results.", "structure": {"cell": {"a": 5.764, "c": 14.219}, "sites": [["Ba", "2b", 0, 0, 0.25], ["Ba", "4f", "1/3", "2/3", 0.0837], ["Zn", "2a", 0, 0, 0], ["Ir", "4f", "1/3", "2/3", 0.6607], ["O", "6h", 0.51, 0.02, 0.25], ["O", "12k", 0.1729, 0.3458, 0.5835]], "relaxed_in": "r²SCAN", "starting_structure": "a calculated one from the Materials Project"}, "ground_state": {"method": "r²SCAN", "program": "dft", "energy_above_hull_meV_per_atom": 9, "magnetic_order": "antiferromagnetic"}, "notes_on_the_results": {"notes": ["It was stopped before it finished.", "The remaining notes are on the crystal's structure and ground state.", "Without a U, the gap in r²SCAN of a compound with moments on an open d shell can be several times too narrow.", "By the formula's charges, its Ir has four 5d electrons, and in an octahedron spin–orbit coupling usually leaves such an ion with no moment (J = 0). So the real crystal may well have no moments on Ir, and no order of them. In our tests K₂OsBr₆ and Ba₂YIrO₆ kept their moments even with the coupling, though both are really non-magnetic (Warzanowski et al., doi:10.1103/PhysRevB.108.125120, 2023; and Hammerath et al., arXiv:1707.06027, 2017)."]}, "run_times": {"this_calculation": ["HSE06 single point (60 atoms, 12 k-points, spin-polarised): 3.9 min on 16 vCPUs (Intel Xeon).", "HSE06 DFPT permittivity and Born charges with their ground state, unfinished (60 atoms, 12 k-points, spin-polarised): 10 h on 32 vCPUs (Intel Xeon).", "Together these used 321 vCPU-hours."]}}